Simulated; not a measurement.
{"formula": "BiHg2I2", "space_group": "P-1", "property": "relaxed structure and formation energy", "method": {"name": "r²SCAN+rVV10", "program": "dft", "known_error": "On crystals of molecules or chains in our tests, it missed measured formation enthalpies by 0.07 eV per atom and volumes by 3% on average. Its competing phases and elements may have used any of our builds. Put on one zero, their energies agreed within 0.13 meV per atom in nine of ten, but about one magnetic run in fifty ended in another state."}, "notes": ["A learned potential took the relaxation's first steps, and DFT finished it. No distortion of lower symmetry was looked for, except any that an order of spins or orbitals brings, so the crystal may be unstable against one.", "The values with spin–orbit coupling rest on a further run, with no atom moved. All the others leave it out. In our tests on four compounds of Pb, formation energies lay 0.12 eV per atom below measured enthalpies on average without the coupling, and 0.03 below with it.", "The hull is built from a list of measured and predicted phases of these elements, in the same method. Most of those were relaxed by a learned potential and then loosely by DFT, which in a few left the potential's cell as it was.", "Without spin–orbit coupling, which lowers free atoms of Tl, Pb, Bi and Po, the cohesive energy is too high.", "The cohesive energy is relative to free atoms, and not to free molecules.", "A label such as Hg1 counts that element's sites, in the structure's order.", "Our list of phases has no other structure of this formula, so none was compared.", "Without spin–orbit coupling, the gap in r²SCAN+rVV10 of a compound of Pb, Bi or Po can be far wider than the real one, as it is in PbTe and Bi₂Te₃.", "With spin–orbit coupling a gap in r²SCAN+rVV10 is usually too narrow, so it needn't be nearer the real one than the gap without."], "structure": {"cell": {"a": 7.286, "b": 7.664, "c": 7.812, "alpha": 76.73, "beta": 62.45, "gamma": 69.17}, "sites": [["Bi", "2i", 0.2273, 0.419, 0.4884], ["Hg", "2i", 0.1355, 0.082, 0.6755], ["Hg", "2i", 0.3671, 0.2993, 0.1267], ["I", "2i", 0.1083, 0.729, 0.8724], ["I", "2i", 0.4021, 0.8251, 0.2455]], "relaxed_in": "r²SCAN+rVV10", "before_relaxation": {"source": "a calculated one from the Alexandria database", "space_group": "P-1", "cell": {"a": 7.694, "b": 7.77, "c": 8.095, "alpha": 78.99, "beta": 62.16, "gamma": 71.96}, "sites": [["Bi", "2i", 0.2124, 0.4307, 0.4932], ["Hg", "2i", 0.1146, 0.1031, 0.6888], ["Hg", "2i", 0.3574, 0.2802, 0.1464], ["I", "2i", 0.1094, 0.7464, 0.8494], ["I", "2i", 0.4263, 0.8078, 0.2331]]}}, "values": {"formation_energy_eV_per_atom": -0.26, "energy_above_hull_meV_per_atom": 14, "cohesive_energy_eV_per_atom": 1.65, "band_gap_eV": 1.56, "gap_is_direct": false, "least_direct_gap_eV": 1.82, "density_g_per_cm3": 7.96, "volume_Å3_per_atom": 36.04, "magnetic_order": "none", "formation_energy_with_spin_orbit_eV_per_atom": -0.231, "band_gap_with_spin_orbit_eV": 1.27, "least_direct_gap_with_spin_orbit_eV": 1.52, "dimensions_of_bonding": 0, "is_polar": false, "nearest_neighbours_Å": {"Bi–Hg": 2.78, "Hg–I": 2.79}, "neighbours": {"Bi": "2 Hg at 2.78 and 2.80 Å, 1 Bi at 3.03 Å and 1 I at 3.58 Å [2 more I at 3.85 to 3.86 Å]", "Hg1": "1 Bi at 2.80 Å and 3 I (1 at 2.81, 1 at 3.49 and 1 at 3.53 Å) [HgI₃, with angles of 83, 87 and 89°; 1 more I at 3.63 Å]", "Hg2": "1 Bi at 2.78 Å and 3 I (1 at 2.79, 1 at 3.48 and 1 at 3.54 Å) [HgBiI₃, with angles of 77 to 167°; 2 more I at 3.75 to 3.79 Å]", "I1": "3 Hg (1 at 2.81, 1 at 3.53 and 1 at 3.54 Å)", "I2": "3 Hg (1 at 2.79, 1 at 3.48 and 1 at 3.49 Å) and 1 Bi at 3.58 Å"}, "shortest_distances_of_other_pairs_Å": {"Hg–Hg": 3.88}, "lowest_mixture_of_other_formulas": [{"formula": "BiI3", "space_group": "R-3", "share_of_atoms": 0.533, "formation_energy_eV_per_atom": -0.513, "structure_is_from": "the Materials Project"}, {"formula": "Hg", "share_of_atoms": 0.4}, {"formula": "Bi", "share_of_atoms": 0.067}], "energy_above_that_mixture_meV_per_atom": 14}, "notes_on_the_results": {"notes": ["Through its 3 I, each Hg shares edges with 2 Hg, and corners with 2 Hg (Hg–I–Hg 97 to 103°). That count leaves out Bi.", "The strongest bonds, judged by their lengths, form separate Bi₂Hg₄I₄ groups, and the shortest contact between those is Hg–I at 3.48 Å.", "The formation energy is relative to rhombohedral Bi, solid Hg and solid I₂.", "No moments survive from a start with parallel spins.", "The band gap is indirect, from the zone-boundary point k = (0, 0, 0.5) to the zone-boundary point k = (0, 0.5, 0.5). The least direct gap lies at the zone-boundary point k = (0.5, 0.5, 0.5). Here k is in the reciprocal axes of the conventional cell."]}, "run_times": {"relaxation_and_ground_state": ["The learned potential PET-MAD, first guess at the structure, which DFT may not use (10 atoms): 8 s on 4 vCPUs (AMD EPYC).", "r²SCAN+rVV10 single point, 2 runs (10 atoms, 3×3×3 k-mesh): 8 s and 19 s (spin-polarised) on 4 vCPUs (Intel Xeon).", "r²SCAN+rVV10 relaxation (10 atoms, 3×3×3 k-mesh, 11 steps): 47 s on 4 vCPUs (Intel Xeon 6975P-C).", "r²SCAN+rVV10 relaxation (10 atoms, 120 k-points, 2 steps): 14 s on 16 vCPUs (Intel Xeon).", "r²SCAN+rVV10 single point with band energies, 2 runs (10 atoms, 36 k-points): 27 s (bands at 53 k-points) and 35 s (bands at 125 k-points) on 4 vCPUs (Intel Xeon).", "r²SCAN+rVV10+SOC single point with band energies, 2 runs (10 atoms, 3×3×3 k-mesh): 3 s (bands at 12 k-points) and 3 s (with a search for the band edges over many further k-points) on one H100 GPU.", "Together these used 13 vCPU-minutes and 6 s of an H100."]}}